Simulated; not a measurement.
{"formula": "Ba3CeSe7", "space_group": "Imm2", "property": "refractive index and optical absorption", "method": {"name": "r²SCAN+rVV10 by independent particles, moved to HSE06's gap, without excitons, local fields, phonons or spin–orbit coupling", "program": "dft", "known_error": "In our tests on 54 crystals with direct gaps over 1.2 eV, it missed the refractive index measured below the gap by 3% on average, while Abbe numbers were about a quarter too high, and absorption near the edge was often only half the measured."}, "notes": ["Local fields, which are strong in a molecule or a molecular ion, would lower the index most along its bonds, and can halve the birefringence. r²SCAN+rVV10 misplaces the f levels of Ce, so the transitions from or to them are unreliable.", "The onsets share the error of HSE06's gap. In our three tests on gaps that end in an empty f level, HSE06 without spin–orbit coupling lay 0 to 1.1 eV above the measured optical gap.", "Coordinates of k are in the reciprocal axes of the conventional cell.", "The remaining notes are on the crystal's structure and ground state.", "r²SCAN leaves the 4f electron of trivalent Ce at the Fermi level, which can make an insulator a metal. A partly filled 4f shell has several states in r²SCAN, and a calculation can end in one that is up to 0.1 eV per atom above the lowest."], "caution": "Some of these results are doubtful; see the notes after them.", "structure": {"cell": {"a": 5.784, "b": 12.408, "c": 9.49}, "sites": [["Ba", "2a", 0, 0, 0], ["Ba", "4d", 0, 0.2596, 0.2907], ["Ce", "2b", 0, 0.5, 0.9086], ["Se", "2a", 0, 0, 0.3543], ["Se", "4c", 0.295, 0, 0.6972], ["Se", "4d", 0, 0.2683, 0.9463], ["Se", "4d", 0, 0.4044, 0.6146]], "relaxed_in": "r²SCAN+rVV10", "starting_structure": "a calculated one, made by putting other elements into a structure from the Materials Project or the Crystallography Open Database and relaxing it with the learned potential PET-OMat"}, "values": {"refractive_index_at_long_wavelengths": 2.58, "electronic_permittivity": 6.68, "refractive_index_at_589_nm": 3.42, "refractive_index_at_589_nm_by_polarisation": {"along a": 3.58, "along b": 3.66, "along c": 2.99}, "birefringence_at_long_wavelengths": 0.127, "birefringence_at_589_nm": 0.668, "abbe_number": null, "onset_of_direct_absorption_at_1_per_μm_eV": 1.85, "onset_above_band_gap_eV": 0.1, "onset_of_direct_absorption_at_10_per_μm_eV": 2.09, "direct_absorption_at_589_nm_per_μm": 11, "efficiency_of_an_ideal_solar_cell_0.5_μm_thick_by_direct_absorption_percent": 24.2}, "ground_state": {"method": "r²SCAN+rVV10", "program": "dft", "energy_above_hull_meV_per_atom": 0, "magnetic_order": "none"}, "notes_on_the_results": {"notes": ["Every transition is moved up by 0.80 eV, which makes the least direct gap 1.84 eV, as in HSE06. The band gap in HSE06 is 1.75 eV, and without phonons nothing is absorbed between the two.", "The transition across r²SCAN+rVV10's least direct gap, at the zone-boundary point k = (0.5, 0, 0.5), is weak: its Kane energy 2|p|²/m is 0.04 eV, as a mean over polarisations (0.10 along a, 0.00 along b and 0.02 along c). The first transition at that point whose mean Kane energy is 1 eV or more lies 2.42 eV higher.", "The polarisations' onsets lie close together: their spread, from where one reaches 1 per μm to where all do, is 0.07 eV.", "Up to 9 eV, the mean ε₂, smoothed by 0.1 eV, has peaks of 6.3 at 2.3 eV, 3.2 at 3.8 eV and 11 at 7.0 eV.", "Light of 589 nm lies above the direct gap, so the index there is the real part of a complex one, which we haven't tested and which can change fast with the wavelength. The mean index doesn't rise from 656 nm to 486, where it is 3.25 and 2.34, so it has no Abbe number.", "Sunlight (AM1.5G) offers 20.9 mA/cm² above the band gap of 1.75 eV, of which a film 500 nm thick on a mirror, with no reflection at its front, absorbs 18.1 by direct transitions. With only the radiative loss of a perfect absorber with that gap, a film's efficiency would be 24.2%.", "Spin–orbit coupling, which is left out, narrows the least direct gap by 0.19 eV, and may move the onsets by as much.", "The remaining notes are on the crystal's structure and ground state.", "At its size, the gap in r²SCAN+rVV10 is typically 20 to 40% too narrow, by our tests, and can be under half the real one.", "Its Ce comes out tetravalent, with no moment, which is doubtful in a compound without N, O, F or Cl: in our tests Ce was trivalent in all 30 such compounds that had a gap and a measured structure, though most of their formulas ask for that. So the real crystal, if it exists, may have moments on Ce, and then a narrower gap or none, whatever the method's usual error."]}, "run_times": {"this_property": ["HSE06 single point with band energies (11 atoms, 45 k-points, bands at 10 k-points): 5.0 min on 16 vCPUs (Intel Xeon 6975P-C).", "r²SCAN+rVV10 single point with independent-particle optics (11 atoms, 45 k-points, 164 bands, k·p interpolation between the k-points): 2.2 min on 4 vCPUs (AMD EPYC).", "r²SCAN+rVV10 single point with independent-particle optics (11 atoms, 45 k-points, 1 k-point for the optics, 45 empty bands): 93 s on 4 vCPUs (AMD EPYC).", "Together these used 95 vCPU-minutes."]}}